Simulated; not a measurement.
{"formula": "Tl2CuAsCl6", "space_group": "Fm-3m", "property": "band gap", "method": {"name": "HSE06, without phonons or spin–orbit coupling, but for the values that name the coupling", "program": "dft", "known_error": "In our tests on 80 compounds of Cu or Ag, HSE06 missed the measured gap by 0.35 eV on average, and was usually too narrow."}, "notes": ["HSE06's band edges were sought on its k-mesh, at points where the ground state's bands lie at or near their edges, and where its own levels pointed to a narrower gap. So a place that symmetry doesn't fix is usually taken from those bands, and is only rough.", "The change that spin–orbit coupling makes to the gap is from HSE06 made self-consistent with it.", "In our tests on five halides of Tl or Pb, HSE06's gap with the coupling was 0.4 to 1.0 eV narrower than the measured one.", "Coordinates of k are in the reciprocal axes of the conventional cell.", "The remaining notes are on the crystal's structure and ground state.", "r²SCAN binds monovalent Cu in halides too weakly against divalent Cu and the metal, by 0.3 to 0.5 eV for each Cu atom in our tests against measurement. So it makes the real CuCl, CuBr and CuI unstable, and halides with less Cu too stable."], "values": {"band_gap_eV": 1.51, "gap_type": "indirect", "valence_top_at": "X", "conduction_bottom_at": "L", "least_direct_gap_eV": 2.74, "least_direct_gap_at": "near k = (0.69, 0.5, 0.31)", "band_gap_with_spin_orbit_eV": 1.5, "least_direct_gap_with_spin_orbit_eV": 2.72}, "structure": {"cell": {"a": 9.948}, "sites": [["Tl", "8c", 0.25, 0.25, 0.25], ["Cu", "4a", 0, 0, 0], ["As", "4b", 0.5, 0.5, 0.5], ["Cl", "24e", 0.2474, 0, 0]], "relaxed_in": "r²SCAN", "starting_structure": "a calculated one from the Open Quantum Materials Database"}, "ground_state": {"method": "r²SCAN", "program": "dft", "energy_above_hull_meV_per_atom": 28, "band_gap_eV": 0.7, "band_gap_with_spin_orbit_eV": 0.69, "magnetic_order": "none"}, "run_times": {"this_property": ["HSE06 single point with band energies, 2 runs (10 atoms): 9 s (16 k-points, bands at 2 k-points) and 37 s (4×4×4 k-mesh, bands at 1 k-point) on 16 vCPUs (Intel Xeon).", "HSE06+SOC single point with band energies (10 atoms, 16 k-points, bands at 2 k-points): 53 s on 16 vCPUs (Intel Xeon).", "Together these used 26 vCPU-minutes."]}}